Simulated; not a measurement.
{"formula": "C16H19BrN2O2", "space_group": "P2_1", "property": "electric field gradients and quadrupole couplings", "method": {"name": "r²SCAN+rVV10", "program": "dft", "known_error": "In our tests on 74 crystals, 83 quadrupole couplings of various elements lay typically 10% from the measured ones, and within 25% four times in five, though small ones can be far off."}, "notes": ["The gradients are for atoms at rest. Vzz is the tensor's principal value of largest size. A coupling is the size of eQVzz/h, for the isotope's tabulated quadrupole moment Q (Stone, IAEA, INDC(NDS)-0833, 2021). A site's number counts its element's sites in the structure's order.", "Our tests had no ²H, and no ¹⁴N in a molecule. Where water or a CH₃, NH₃ or NH₄ group turns, a measured coupling is an average, and can be far smaller.", "The remaining notes are on the crystal's structure and ground state.", "In a crystal of molecules, the gap in r²SCAN+rVV10 was typically 35 to 45% narrower than by G₀W₀ in our tests."], "caution": "Some of these results are doubtful; see the notes after them.", "values": {"sites": {"C1": {"Vzz_1e21_V_per_m2": 2.56, "asymmetry": 0.2}, "C2": {"Vzz_1e21_V_per_m2": 0.93, "asymmetry": 0.25}, "C3": {"Vzz_1e21_V_per_m2": 2.73, "asymmetry": 0.89}, "C4": {"Vzz_1e21_V_per_m2": -3.43, "asymmetry": 0.66}, "C5": {"Vzz_1e21_V_per_m2": 1.14, "asymmetry": 0.96}, "C6": {"Vzz_1e21_V_per_m2": 2.85, "asymmetry": 0.05}, "C7": {"Vzz_1e21_V_per_m2": 2.65, "asymmetry": 0.22}, "C8": {"Vzz_1e21_V_per_m2": 3.61, "asymmetry": 0.14}, "C9": {"Vzz_1e21_V_per_m2": 3.38, "asymmetry": 0.22}, "C10": {"Vzz_1e21_V_per_m2": 0.95, "asymmetry": 0.32}, "C11": {"Vzz_1e21_V_per_m2": 2.96, "asymmetry": 0.22}, "C12": {"Vzz_1e21_V_per_m2": 2.84, "asymmetry": 0.12}, "C13": {"Vzz_1e21_V_per_m2": 1.04, "asymmetry": 0.88}, "C14": {"Vzz_1e21_V_per_m2": -0.84, "asymmetry": 0.9}, "C15": {"Vzz_1e21_V_per_m2": 2.86, "asymmetry": 0.84}, "C16": {"Vzz_1e21_V_per_m2": -0.9, "asymmetry": 0.6}, "H1": {"Vzz_1e21_V_per_m2": 2.76, "asymmetry": 0.03, "isotope": "2H", "quadrupole_coupling_size_MHz": 0.191, "highest_NQR_line_MHz": 0.145}, "H2": {"Vzz_1e21_V_per_m2": 2.76, "asymmetry": 0.02, "isotope": "2H", "quadrupole_coupling_size_MHz": 0.191, "highest_NQR_line_MHz": 0.144}, "H3": {"Vzz_1e21_V_per_m2": 2.79, "asymmetry": 0.03, "isotope": "2H", "quadrupole_coupling_size_MHz": 0.193, "highest_NQR_line_MHz": 0.146}, "H4": {"Vzz_1e21_V_per_m2": 2.79, "asymmetry": 0.03, "isotope": "2H", "quadrupole_coupling_size_MHz": 0.193, "highest_NQR_line_MHz": 0.146}, "H5": {"Vzz_1e21_V_per_m2": 2.63, "asymmetry": 0.04, "isotope": "2H", "quadrupole_coupling_size_MHz": 0.182, "highest_NQR_line_MHz": 0.138}, "H6": {"Vzz_1e21_V_per_m2": 2.86, "asymmetry": 0.06, "isotope": "2H", "quadrupole_coupling_size_MHz": 0.197, "highest_NQR_line_MHz": 0.151}, "H7": {"Vzz_1e21_V_per_m2": 2.77, "asymmetry": 0.06, "isotope": "2H", "quadrupole_coupling_size_MHz": 0.192, "highest_NQR_line_MHz": 0.147}, "H8": {"Vzz_1e21_V_per_m2": 2.77, "asymmetry": 0.02, "isotope": "2H", "quadrupole_coupling_size_MHz": 0.191, "highest_NQR_line_MHz": 0.144}, "H9": {"Vzz_1e21_V_per_m2": 2.88, "asymmetry": 0.07, "isotope": "2H", "quadrupole_coupling_size_MHz": 0.199, "highest_NQR_line_MHz": 0.153}, "H10": {"Vzz_1e21_V_per_m2": 2.66, "asymmetry": 0.04, "isotope": "2H", "quadrupole_coupling_size_MHz": 0.184, "highest_NQR_line_MHz": 0.14}, "H11": {"Vzz_1e21_V_per_m2": 2.73, "asymmetry": 0.04, "isotope": "2H", "quadrupole_coupling_size_MHz": 0.189, "highest_NQR_line_MHz": 0.144}, "H12": {"Vzz_1e21_V_per_m2": 2.72, "asymmetry": 0.03, "isotope": "2H", "quadrupole_coupling_size_MHz": 0.188, "highest_NQR_line_MHz": 0.142}, "H13": {"Vzz_1e21_V_per_m2": 2.78, "asymmetry": 0.01, "isotope": "2H", "quadrupole_coupling_size_MHz": 0.192, "highest_NQR_line_MHz": 0.145}, "H14": {"Vzz_1e21_V_per_m2": 2.7, "asymmetry": 0.04, "isotope": "2H", "quadrupole_coupling_size_MHz": 0.186, "highest_NQR_line_MHz": 0.142}, "H15": {"Vzz_1e21_V_per_m2": 2.72, "asymmetry": 0.04, "isotope": "2H", "quadrupole_coupling_size_MHz": 0.188, "highest_NQR_line_MHz": 0.143}, "H16": {"Vzz_1e21_V_per_m2": 2.74, "asymmetry": 0.03, "isotope": "2H", "quadrupole_coupling_size_MHz": 0.189, "highest_NQR_line_MHz": 0.143}, "H17": {"Vzz_1e21_V_per_m2": 2.81, "asymmetry": 0.06, "isotope": "2H", "quadrupole_coupling_size_MHz": 0.194, "highest_NQR_line_MHz": 0.148}, "H18": {"Vzz_1e21_V_per_m2": 2.84, "asymmetry": 0.07, "isotope": "2H", "quadrupole_coupling_size_MHz": 0.196, "highest_NQR_line_MHz": 0.15}, "H19": {"Vzz_1e21_V_per_m2": 2.64, "asymmetry": 0.04, "isotope": "2H", "quadrupole_coupling_size_MHz": 0.183, "highest_NQR_line_MHz": 0.139}, "O1": {"Vzz_1e21_V_per_m2": -13.8, "asymmetry": 0.41, "isotope": "17O", "quadrupole_coupling_size_MHz": 8.54, "highest_NQR_line_MHz": 2.48}, "O2": {"Vzz_1e21_V_per_m2": -13.5, "asymmetry": 0.45, "isotope": "17O", "quadrupole_coupling_size_MHz": 8.34, "highest_NQR_line_MHz": 2.41}, "N1": {"Vzz_1e21_V_per_m2": -10.7, "asymmetry": 0.61, "isotope": "14N", "quadrupole_coupling_size_MHz": 5.31, "highest_NQR_line_MHz": 4.79}, "N2": {"Vzz_1e21_V_per_m2": -10.9, "asymmetry": 0.6, "isotope": "14N", "quadrupole_coupling_size_MHz": 5.37, "highest_NQR_line_MHz": 4.83}, "Br": {"Vzz_1e21_V_per_m2": 75.0, "asymmetry": 0.12, "Vzz_axis": "towards a neighbouring C", "isotope": "79Br", "quadrupole_coupling_size_MHz": 560, "highest_NQR_line_MHz": 280}}}, "structure": {"cell": {"a": 5.931, "b": 8.648, "c": 14.135, "beta": 99.05}, "sites": [["C", "2a", 0.0143, 0, 0.0405], ["C", "2a", -0.0125, 0.9111, 0.5047], ["C", "2a", 0.0359, 0.5624, 0.2939], ["C", "2a", 0.0133, 0.5894, 0.8805], ["C", "2a", 0.0015, 0.213, 0.7619], ["C", "2a", 0.1597, 0.4983, 0.0383], ["C", "2a", 0.2118, 0.6734, 0.878], ["C", "2a", 0.1962, 0.9474, 0.5784], ["C", "2a", 0.2394, 0.2714, 0.7487], ["C", "2a", 0.3024, 0.8, 0.6248], ["C", "2a", 0.36, 0.5834, 0.0386], ["C", "2a", 0.384, 0.6688, 0.9569], ["C", "2a", 0.3739, 0.0476, 0.5371], ["C", "2a", 0.421, 0.2548, 0.8373], ["C", "2a", 0.4303, 0.1827, 0.605], ["C", "2a", 0.4576, 0.0888, 0.8744], ["H", "2a", -0.0143, 0.1952, 0.8369], ["H", "2a", 0.0436, 0.8411, 0.4485], ["H", "2a", 0.092, 0.5168, 0.527], ["H", "2a", 0.1381, 0.3471, 0.4622], ["H", "2a", 0.1341, 0.7913, 0.2697], ["H", "2a", 0.1689, 0.9334, 0.0398], ["H", "2a", 0.1387, 0.4307, 0.1012], ["H", "2a", 0.1757, 0.7357, 0.6573], ["H", "2a", 0.2319, 0.7415, 0.8157], ["H", "2a", 0.2355, 0.3916, 0.7242], ["H", "2a", 0.3059, 0.0917, 0.4657], ["H", "2a", 0.2975, 0.0427, 0.8926], ["H", "2a", 0.3594, 0.7288, 0.5694], ["H", "2a", 0.3707, 0.33, 0.8927], ["H", "2a", 0.4498, 0.8275, 0.6786], ["H", "2a", 0.4183, 0.8002, 0.1797], ["H", "2a", 0.4724, 0.4825, 0.4692], ["H", "2a", 0.5394, 0.7341, 0.9544], ["H", "2a", 0.4913, 0.5157, 0.1817], ["O", "2a", 0.192, 0.4695, 0.2933], ["O", "2a", 0.4266, 0.7846, 0.3979], ["N", "2a", 0.135, 0.051, 0.6539], ["N", "2a", 0.2893, 0.1731, 0.6703], ["Br", "2a", 0.2237, 0.0991, 0.2268]], "relaxed_in": "r²SCAN+rVV10", "starting_structure": "a measured one from the Crystallography Open Database"}, "ground_state": {"method": "r²SCAN+rVV10", "program": "dft", "energy_above_hull_meV_per_atom": 199, "magnetic_order": "none"}, "notes_on_the_results": {"notes": ["Among the atoms of Br, Vzz lies along 2 different directions.", "By Löwdin's projections, Br's p orbital along the axis of Vzz holds 1.20 electrons, and the two across it 1.94 each on average. These counts move charge from anions to cations, so they compare only between sites with like neighbours, and to about 0.03 electron. In our tests such counts followed large changes of a gradient, but not always those of about 10%.", "Where the asymmetry is near 1, Vzz's sign and axis say little.", "The remaining notes are on the crystal's structure and ground state.", "Its volume ends 7% smaller than in the measured structure from which it began. The calculation leaves out thermal and zero-point expansion."]}, "run_times": {"this_property": ["r²SCAN+rVV10 single point with electric field gradients (80 atoms, 60 k-points): 24 s on 16 vCPUs (AMD EPYC).", "r²SCAN+rVV10 single point (80 atoms, 60 k-points): 78 s on 16 vCPUs (Intel Xeon).", "Together these used 27 vCPU-minutes."]}}